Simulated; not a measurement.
{"formula": "C11H9F3N2O3", "space_group": "P-1", "property": "orbital make-up of the electronic states", "method": {"name": "r²SCAN+rVV10, with Löwdin's projections of the states", "program": "our DFT code", "known_error": "In our tests on 61 crystals, our DFT code and VASP agreed within 0.05 eV on a centre and 1 point on a share nine times in ten, but another choice of orbitals often changes a share by 10 to 60% of itself, and typically moves a centre by 0.1 eV, or by 0.3 for an early metal's d and 0.7 for a metal's p."}, "notes": ["Our DFT code projects the states on free atoms' orbitals, made orthogonal by Löwdin's method, and our own script averages over energy, so counts and shares are approximate.", "A shell's centre is the mean energy of the middle 80% of its filled states, over all its element's atoms, and its marks are the means around their 10% and 90% points. Its count includes its share of the bonds, so a formally empty shell has one too.", "What a shell has below the lowest energy that is counted, as in the 2s bands of N, O and F, is left out, so its count can be short.", "Energies are from the valence-band top, and states are counted down to −12 eV. A shell may have gaps between its marks, so its centre is a mean and needn't be a level. Weight in a distant band can pull a mark far out, and the centre too.", "The shares of the highest filled and the lowest empty state are means over any states that are degenerate with them. Those within 0.3 eV can differ, since a flatter band nearby can outweigh that state.", "The rest of the states lies in shells that aren't named, such as most elements' outer s, or in no orbital, as between the atoms.", "The remaining notes are on the crystal's structure and ground state.", "In a crystal of molecules, the gap in r²SCAN+rVV10 was typically 35 to 45% narrower than by G₀W₀ in our tests."], "values": {"filled_shells": {"C 2p": {"electrons_per_atom": 2.6, "centre_eV": -4.77, "lower_mark_eV": -9.2, "upper_mark_eV": -1.0}, "H 1s": {"electrons_per_atom": 0.7, "centre_eV": -5.04, "lower_mark_eV": -9.3, "upper_mark_eV": -2.5}, "O 2p": {"electrons_per_atom": 4.4, "centre_eV": -3.58, "lower_mark_eV": -8.3, "upper_mark_eV": -0.8}, "N 2p": {"electrons_per_atom": 2.8, "centre_eV": -4.4, "lower_mark_eV": -8.4, "upper_mark_eV": -0.3}, "F 2p": {"electrons_per_atom": 5.2, "centre_eV": -5.6, "lower_mark_eV": -9.3, "upper_mark_eV": -3.7}}, "shares_within_0.3_eV_of_the_valence_band_top_percent": {"C 2p": 35, "N 2p": 30, "O 2p": 24, "H 1s": 6, "F 2p": 1, "the rest": 4}, "shares_within_0.3_eV_of_the_conduction_band_bottom_percent": {"O 2p": 42, "C 2p": 29, "N 2p": 26, "the rest": 3}, "shares_of_the_highest_filled_state_percent": {"C 2p": 35, "N 2p": 31, "O 2p": 23, "H 1s": 6, "F 2p": 1, "the rest": 4}, "shares_of_the_lowest_empty_state_percent": {"O 2p": 41, "C 2p": 30, "N 2p": 26, "the rest": 3}}, "structure": {"cell": {"a": 5.456, "b": 7.6, "c": 14.86, "alpha": 100.77, "beta": 93.36, "gamma": 114.59}, "sites": [["C", "2i", -0.0133, 0.2172, 0.3096], ["C", "2i", 0.0196, 0.5989, 0.8157], ["C", "2i", 0.0798, 0.8251, 0.6057], ["C", "2i", 0.0958, 0.6562, 0.7268], ["C", "2i", 0.2304, 0.739, 0.5589], ["C", "2i", 0.2278, 0.7527, 0.1641], ["C", "2i", 0.2477, 0.5726, 0.6782], ["C", "2i", 0.262, 0.5846, 0.1953], ["C", "2i", 0.2686, 0.3312, 0.098], ["C", "2i", 0.3166, 0.6139, 0.5941], ["C", "2i", 0.3421, 0.1988, 0.0307], ["H", "2i", 0.0167, 0.9224, 0.5764], ["H", "2i", 0.1007, 0.1497, 0.2714], ["H", "2i", 0.181, 0.5729, 0.8492], ["H", "2i", 0.2013, 0.1423, 0.9658], ["H", "2i", 0.3103, 0.4737, 0.7066], ["H", "2i", 0.3292, 0.071, 0.0571], ["H", "2i", 0.363, 0.6448, 0.2674], ["H", "2i", 0.4345, 0.5497, 0.5567], ["H", "2i", 0.4532, 0.7192, 0.9834], ["O", "2i", 0.0146, 0.2471, 0.1208], ["O", "2i", 0.2153, 0.883, 0.4361], ["O", "2i", 0.433, 0.7007, 0.4292], ["N", "2i", 0.2975, 0.7773, 0.4689], ["N", "2i", 0.4207, 0.514, 0.136], ["F", "2i", 0.0757, 0.8168, 0.2168], ["F", "2i", 0.1016, 0.6955, 0.0755], ["F", "2i", 0.4681, 0.9096, 0.169]], "relaxed_in": "r²SCAN+rVV10", "starting_structure": "a measured one from the Crystallography Open Database"}, "ground_state": {"method": "r²SCAN+rVV10", "program": "our DFT code", "energy_above_hull_meV_per_atom": 389, "magnetic_order": "none"}, "notes_on_the_results": {"notes": ["The remaining notes are on the crystal's structure and ground state.", "Its volume ends 10% smaller than in the measured structure from which it began. The calculation leaves out thermal and zero-point expansion."]}, "run_times": {"this_property": ["Our DFT code, r²SCAN+rVV10 single point with density of states (56 atoms, 60 k-points, 396-point k-mesh for the density of states): 2.2 min on 16 vCPUs (AMD EPYC)."]}}